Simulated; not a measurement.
{"formula": "Pt15Zn4Sn", "space_group": "P4/mmm", "property": "electric field gradients and quadrupole couplings", "method": {"name": "r²SCAN", "program": "dft", "known_error": "These runs use's own PAW data, which differ from the ground state's."}, "notes": ["The gradients are for atoms at rest. Vzz is the tensor's principal value of largest size. A coupling is the size of eQVzz/h, for the isotope's tabulated quadrupole moment Q (Stone, IAEA, INDC(NDS)-0833, 2021). A site's number counts its element's sites in the structure's order.", "Spin–orbit coupling is left out, which can move the gradients at and beside Pt and Sn. In our tests it moved some heavy elements' by next to nothing, and Bi's in Bi₂Se₃ by over half."], "caution": "Some of these results are doubtful; see the notes after them.", "structure": {"cell": {"a": 3.923, "c": 19.596}, "sites": [["Pt", "1a", 0, 0, 0], ["Pt", "2e", 0, 0.5, 0.5], ["Pt", "2g", 0, 0, 0.2045], ["Pt", "2g", 0, 0, 0.4014], ["Pt", "4i", 0, 0.5, 0.1063], ["Pt", "4i", 0, 0.5, 0.303], ["Zn", "2h", 0.5, 0.5, 0.2052], ["Zn", "2h", 0.5, 0.5, 0.4013], ["Sn", "1c", 0.5, 0.5, 0]], "relaxed_in": "r²SCAN", "starting_structure": "a calculated one from the Alexandria database"}, "values": {"sites": {"Pt1": {"Vzz_1e21_V_per_m2": -14.9, "asymmetry": 0.0, "Vzz_axis": "along c"}, "Pt2": {"Vzz_1e21_V_per_m2": -8.58, "asymmetry": 0.12, "Vzz_axis": "at right angles to c"}, "Pt3": {"Vzz_1e21_V_per_m2": -6.97, "asymmetry": 0.0, "Vzz_axis": "along c"}, "Pt4": {"Vzz_1e21_V_per_m2": -7.67, "asymmetry": 0.0, "Vzz_axis": "along c"}, "Pt5": {"Vzz_1e21_V_per_m2": -11.2, "asymmetry": 0.31, "Vzz_axis": "at right angles to c"}, "Pt6": {"Vzz_1e21_V_per_m2": -7.52, "asymmetry": 0.11, "Vzz_axis": "at right angles to c"}, "Zn1": {"Vzz_1e21_V_per_m2": -0.12, "asymmetry": 0.0, "isotope": "67Zn", "quadrupole_coupling_size_MHz": 0.346, "highest_NQR_line_MHz": 0.104}, "Zn2": {"Vzz_1e21_V_per_m2": -0.02}, "Sn": {"Vzz_1e21_V_per_m2": 2.74, "asymmetry": 0.0}}}, "ground_state": {"method": "r²SCAN", "program": "dft", "energy_above_hull_meV_per_atom": 4, "magnetic_order": "none"}, "notes_on_the_results": {"notes": ["By Löwdin's projections in the DFT code, Pt1's d orbitals hold 9.07 electrons, and dxy + dx²−y² − (dxz + dyz)/2 − dz² is +0.01, with z along the axis of Vzz; Pt2's d orbitals hold 9.06 electrons, and dxy + dx²−y² − (dxz + dyz)/2 − dz² is +0.11, with z along the axis of Vzz; Pt5's d orbitals hold 9.05 electrons, and dxy + dx²−y² − (dxz + dyz)/2 − dz² is +0.08, with z along the axis of Vzz. These counts move charge from anions to cations, so they compare only between sites with like neighbours, and to about 0.03 electron. A positive imbalance makes Vzz more positive, but uneven p orbitals, which aren't counted, often outweigh it.", "The gradient at Pt1, Pt2, Pt3, Pt4, Pt5 and Pt6 is what is left of large parts that cancel.", "At Zn1, Zn2 and Sn, a coarser mesh of k-points may change the gradient by up to a quarter, or by 0.04 × 10²¹ V/m² where it is small.", "We haven't compared a gradient at Pt1, Pt2, Pt3, Pt4, Pt5 and Pt6 with measurement, so the known error doesn't cover it.", "At Zn2 the asymmetry comes out as 0.00, and 67Zn's coupling and highest NQR line as 0.053 and 0.016 MHz. Only Vzz is given as a value, and it shows only that the gradient is near zero, since in a metal so small a one may be mostly the k-mesh's noise."]}, "run_times": {"this_property": ["r²SCAN single point with electric field gradients (20 atoms, 676 k-points): 3.4 min on 4 vCPUs (Intel Xeon).", "r²SCAN single point with electric field gradients on a coarser k-mesh as a check (20 atoms, 324 k-points): 54 s on 4 vCPUs (Intel Xeon).", "r²SCAN single point (20 atoms, 864 k-points): 31 s on 16 vCPUs (AMD EPYC).", "Together these used 25 vCPU-minutes."]}}